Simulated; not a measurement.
{"formula": "AgCdBr4", "space_group": "P2/m", "property": "relaxed structure and formation energy", "method": {"name": "r²SCAN+rVV10", "program": "dft", "known_error": "On layered crystals in our tests, it missed measured formation enthalpies by 0.08 eV per atom and volumes by 1.9% on average. Its competing phases and elements may have used any of our builds. Put on one zero, their energies agreed within 0.13 meV per atom in nine of ten, but about one magnetic run in fifty ended in another state."}, "notes": ["DFT took every step of the relaxation. No distortion of lower symmetry was looked for, except any that an order of spins or orbitals brings, so the crystal may be unstable against one.", "The hull is built from a list of measured and predicted phases of these elements, in the same method. Most of those were relaxed by a learned potential and then loosely by DFT, which in a few left the potential's cell as it was.", "In our tests the cohesive energies of 22 transition metals missed by 0.4 eV per atom on average, and a compound carries its elements' errors in proportion.", "A label such as Br1 counts that element's sites, in the structure's order.", "The formation energy is relative to fcc Ag, hcp Cd and solid Br₂.", "Our list of phases has no other structure of this formula, so none was compared.", "Its gap is called direct or indirect in the zone of the magnetic cell, which is twice as large as the crystal's primitive cell and folds its bands.", "r²SCAN+rVV10 can choose the wrong magnetic order, or give one to a crystal that really has none."], "caution": "Some of these results are doubtful; see the notes after them.", "structure": {"cell": {"a": 6.164, "b": 3.87, "c": 7.083, "beta": 96.18}, "sites": [["Ag", "1a", 0, 0, 0], ["Cd", "1f", 0, 0.5, 0.5], ["Br", "2m", 0.2653, 0, 0.6646], ["Br", "2n", 0.2429, 0.5, 0.1658]], "relaxed_in": "r²SCAN+rVV10", "before_relaxation": {"source": "a calculated one from the Alexandria database", "space_group": "P2/m", "cell": {"a": 6.843, "b": 3.915, "c": 7.384, "beta": 104.12}, "sites": [["Ag", "1a", 0, 0, 0], ["Cd", "1f", 0, 0.5, 0.5], ["Br", "2m", 0.2491, 0, 0.6879], ["Br", "2n", 0.2215, 0.5, 0.1905]]}}, "values": {"formation_energy_eV_per_atom": -0.647, "energy_above_hull_meV_per_atom": 31, "cohesive_energy_eV_per_atom": 2.39, "band_gap_eV": 0.26, "gap_is_direct": false, "least_direct_gap_eV": 0.4, "density_g_per_cm3": 5.34, "volume_Å3_per_atom": 28.0, "magnetic_order": "antiferromagnetic", "kind_of_order_is_decided_in_this_method": false, "net_moment_μB_per_formula_unit": 0.0, "dimensions_of_bonding": 2, "is_polar": false, "nearest_neighbours_Å": {"Ag–Br": 2.64, "Cd–Br": 2.71}, "neighbours": {"Ag": "6 Br (4 at 2.64 and 2 at 3.03 Å) [AgBr₆ octahedron, uneven bonds, angles 86 to 94°]", "Cd": "6 Br (4 at 2.71 and 2 at 2.93 Å) [CdBr₆ octahedron]", "Br1": "2 Cd at 2.71 Å (91° apart) and 1 Ag at 3.03 Å", "Br2": "2 Ag at 2.64 Å (94° apart) and 1 Cd at 2.93 Å"}, "shortest_distances_of_other_pairs_Å": {"Ag–Ag": 3.87, "Cd–Cd": 3.87}, "lowest_mixture_of_other_formulas": [{"formula": "CdBr2", "space_group": "P6_3mc", "share_of_atoms": 0.5, "formation_energy_eV_per_atom": -1.048, "structure_is_from": "the Materials Project"}, {"formula": "Ag3Br4", "space_group": "C2/m", "share_of_atoms": 0.389, "formation_energy_eV_per_atom": -0.397, "structure_is_by_analogy": true}, {"formula": "Br2", "share_of_atoms": 0.111}], "energy_above_that_mixture_meV_per_atom": 31}, "notes_on_the_results": {"notes": ["Through its 6 Br, Ag shares edges with 2 Ag and 4 Cd. Through its 6 Br, Cd shares edges with 4 Ag and 2 Cd.", "The strongest bonds, judged by their lengths, form layers, and the shortest contact between those is Br–Br at 3.69 Å.", "The magnetic order is undecided, since the lowest states are too close to rank with confidence.", "The gap depends on the order: in r²SCAN+rVV10 and on the same k-points, another state, with a net moment of 1.0 μB per formula unit, has a gap that is 0.10 eV narrower.", "In r²SCAN+rVV10, a gap as narrow as this crystal's is often half the real one, or less."]}, "run_times": {"relaxation_and_ground_state": ["The learned potential PET-MAD, first guess at the structure, which DFT may not use (6 atoms): 13 s on 4 vCPUs (Intel Xeon).", "r²SCAN+rVV10 single point, 25 runs: from 6 s (6 atoms, 72 k-points, light settings) to 40 s (6 atoms, 120 k-points, spin-polarised, light settings) on 4 vCPUs (Intel Xeon), summing to 7.4 min.", "r²SCAN+rVV10 single point, 16 runs (spin-polarised): from 6 s (12 atoms, 60 k-points, light settings) to 22 s (24 atoms, 32 k-points, light settings) on 16 vCPUs (Intel Xeon), summing to 2.6 min.", "r²SCAN+rVV10 relaxation, 10 runs (spin-polarised): from 6 s (6 atoms, 60 k-points, 2 steps) to 44 s (6 atoms, 560 k-points, 2 steps) on 16 vCPUs (Intel Xeon), summing to 4.0 min.", "r²SCAN+rVV10 single point with band energies, 3 runs (12 atoms, 120 k-points, spin-polarised): from 16 s (bands at 15 k-points) to 30 s (bands at 136 k-points) on 16 vCPUs (Intel Xeon), summing to 74 s.", "Together these used 2.6 vCPU-hours."]}}